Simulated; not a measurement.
{"formula": "CaZrO3", "space_group": "Pnma", "property": "relaxed structure and ground state", "method": {"name": "MS2", "program": "VASP 6.6.1", "in_general": "The crystal is relaxed with density functional theory in VASP, a plane-wave PAW code, using MS2, a meta-GGA functional, with spin. DFT starts from a learned potential's guess (PET-MAD or PET-OMat) where that lies near the starting structure, and from the starting structure too where the guess goes far. A few collinear magnetic orders are tried wherever a moment survives, and the relaxation keeps the starting symmetry unless such an order lowers it. All this is at 0 K, for perfectly ordered crystals, without zero-point energy, spin–orbit coupling, a Hubbard U or long-range dispersion forces. VASP gives the energies, forces and stresses, and our own optimiser moves the atoms and the cell, with the stress corrected for the finite cutoff. In our tests, runs on one structure settled in states up to 0.17 eV per atom apart, and volumes were up to 8% too small."}, "structure": {"cell": {"a": 5.767, "b": 8.009, "c": 5.577}, "sites": [["Ca", "4c", 0.0512, 0.25, 0.4865], ["Zr", "4a", 0, 0, 0], ["O", "4c", 0.4584, 0.25, 0.6074], ["O", "8d", 0.2002, 0.5571, 0.6976]], "relaxed_in": "MS2", "starting_structure": "a measured one from the Crystallography Open Database", "before_relaxation": {"space_group": "Pnma", "cell": {"a": 5.759, "b": 8.007, "c": 5.583}, "sites": [["Ca", "4c", 0.0495, 0.25, 0.4878], ["Zr", "4a", 0, 0, 0], ["O", "4c", 0.4599, 0.25, 0.6044], ["O", "8d", 0.2, 0.5554, 0.6976]]}}, "values": {"volume_Å3_per_atom": 12.88, "density_g_per_cm3": 4.62, "formation_energy_eV_per_atom": -3.406, "band_gap_eV": 4.37, "least_direct_gap_eV": 4.37, "magnetic_order": "none"}, "measured": ["Measured at an unlisted temperature: a = 5.759 Å, b = 8.007 Å and c = 5.583 Å (Levin et al., Journal of Solid State Chemistry 175, 170, 2003; COD 1532747). The relaxed volume is 0.1% larger. In the measured cell, the relaxed fractional coordinates put every atom within 0.02 Å of its measured place."], "notes_on_the_results": {"notes": ["Relaxed CaZrO₃: space group Pnma, 20 atoms in the primitive cell, 12.88 Å³ per atom, 4.62 g/cm³", "Neighbours: Ca has 8 O at 2.33 to 2.86 Å [1 more O at 3.36 Å]. Zr has 6 O (2 at 2.09 and 4 at 2.10 Å) [ZrO₆ octahedron]. O1 has 2 Zr at 2.10 Å (144° apart) and 2 Ca at 2.33 and 2.44 Å. O2 has 2 Zr at 2.09 and 2.10 Å (146° apart) and 3 Ca (1 at 2.35, 1 at 2.65 and 1 at 2.86 Å). The shortest Ca–Zr distance is 3.27 Å and Ca–Ca 3.91 Å.", "Formation energy: −3.406 eV per atom, from fcc Ca (space group Fm-3m), hcp Zr (space group P6_3/mmc) and O₂ molecules.", "Magnetism: no moments survive from a start with parallel spins.", "Band gap (MS2): 4.37 eV, direct, at Γ."]}, "run_times": {"this_calculation": ["VASP, MS2 single point, 2 runs (20 atoms): 7.3 min (90 k-points) and 13 min (24 k-points, spin-polarised, light settings) on 4 vCPUs.", "The learned potential PET-OMat, finite-difference Hessian to precondition DFT's relaxation (20 atoms): 10 s on 4 vCPUs (AMD EPYC).", "VASP, MS2 relaxation (20 atoms, 24 k-points, 3 steps): 4.4 min on 16 vCPUs (AMD EPYC).", "VASP, MS2 single point with band energies (20 atoms, 36 k-points, bands at 87 k-points): 8.2 min on 16 vCPUs (Intel Xeon).", "Together these used 4.7 vCPU-hours."]}}